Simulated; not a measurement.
{"reaction": "TeEtCl → TeCl + Et", "what": "Loss of Et from chloro(ethyl)tellurium as a radical, in the gas", "ligands": {"Et": "ethyl"}, "about": "Each species is calculated as one uncharged molecule in vacuum, in its lowest form found, whatever its form in a real solid, liquid or vapour. Molecules are chosen to fill series, and some have never been made.", "series": ["Loss of Et from MEtCl as a radical, in the gas", "Loss of X from TeClX as a radical, in the gas", "Loss of Et from TeEtZ as a radical, in the gas"], "method": {"program": "The DFT code, in Gaussian basis sets, with all electrons and scalar relativity (X2C).", "structures": "Shapes, conformers and spins were searched with the learned potential OrbMol-v2. The lowest few of each spin were then relaxed in PBE0-D3(BJ), which also gave the harmonic vibrations. That used x2c-TZVPPall on C and H, and the energies' basis on other atoms.", "energies": "Single points on those structures, each with a search for lower electronic states, in x2c-TZVPPall (quadruple zeta from K on) with added diffuse functions, and with no counterpoise correction. Open shells are unrestricted, and so is a singlet where that lowers it. Each species has the spin that is lowest in ωB97M-V, which is the main method. ωB97M(2) is a double hybrid.", "CCSD(T)": "On restricted Hartree–Fock orbitals, in x2c-TZVPPall, plus MP2's change on going to x2c-QZVPPall with added diffuse functions. Hf to Hg instead have cc-pwCVTZ-PP and cc-pwCVQZ-PP, with core potentials. The valence is correlated, with any shells just under it, and the rest is frozen. It isn't extrapolated to a complete basis.", "thermal_terms": "An ideal gas at 1 bar, of rigid rotors with PBE0-D3(BJ)'s unscaled harmonic vibrations. The entropy of modes under about 100 cm⁻¹ is damped by Grimme's formula. Only one conformer counts, so entropies and free energies of floppy molecules are rough. All the methods share these terms, and the spin–orbit shift.", "charges_and_bond_orders": "Intrinsic charges and spin populations come from the DFT code's own form of intrinsic atomic orbitals, and bond orders are Wiberg–Mayer indices in similar orbitals.", "spin_orbit_coupling": "Its shift is that of self-consistent two-component PBE0, in a triple-zeta basis with spin–orbit core potentials on heavy atoms. A light degenerate radical has its first-order lowering instead, and a free F, Cl or Br atom has its hydride's shift plus that lowering (an atom's from the DFT code's built-in PBE atom)."}, "check_against_measurements": "On 36 measured main-group bond enthalpies (nearly all to H, halogens or alkyls, and none of them to Ga or In), ωB97M-V is off by a mean of 10 kJ/mol (3.1%), and passes the marks that were set beforehand. Its changes between like molecules are 18% off, and 40 of the 40 clear ones have the right sign. The other methods' mean errors are PBE0-D3(BJ) 4.7% on 39, r²SCAN-D4 5.4% on 39, ωB97M(2) 3.3%, CCSD(T) 3.3% on 38. Cases that the two ωB97M functionals were probably fitted to don't count for those.", "check_of_the_search": "Of 139 random reactions that were searched again, with 2.5 times the effort and other random starts, 0 of 263 species and 2 of 32 saddles came out over 4 kJ/mol lower. The largest fall in a barrier was 41 kJ/mol (13%). The reaction enthalpies moved by a mean of 0.1 kJ/mol (0.04%). That leaves out 1 whose repeat hadn't ended.", "doubts": ["TeCl has a degenerate ground state, whose spin–orbit lowering (about 22 kJ/mol to first order) is treated only roughly, and may be missed in part or wholly. Every method shares that error."], "products_less_reactants": {"enthalpy_at_298_K_kJ_per_mol": {"ωB97M-V": 211.0, "PBE0-D3(BJ)": 210.2, "r²SCAN-D4": 193.6, "ωB97M(2)": 222.0, "CCSD(T)": 218.9}, "agreement": "The 5 values agree on its sign. They span 28 kJ/mol, or 13% of ωB97M-V's.", "its_parts_kJ_per_mol": {"ωB97M-V electronic energy": 248.7, "spin–orbit shift": -25.5, "PBE0-D3(BJ) zero-point energy": -16.2, "heating to 298 K": 4.0}, "PBE0-D3(BJ)_entropy_at_298_K_J_per_mol_K": 162, "ωB97M-V_Gibbs_energy_at_1_bar_kJ_per_mol": {"298 K": 163, "500 K": 129, "700 K": 96}, "D3(BJ)_dispersion's_part_of_PBE0's_value_kJ_per_mol": 10.4}, "the_broken_bond_in_PBE0-D3(BJ)": {"ligand": "Et", "distances_Å": {"Te–C": 2.14}, "bond_order": 0.97, "relaxed_force_constant_N_per_m": 203, "ligand's_intrinsic_charge_e": -0.09, "ligand's_Bader_charge_e": -0.14, "electronic_energy_to_part_the_unrelaxed_fragments_kJ_per_mol": 273, "their_relaxation_afterwards_kJ_per_mol": {"the rest": -1, "the ligand": -25}}, "ceilings_on_the_rate": {"method": "A rough ceiling, as no path was searched: the equilibrium constant, times the rate at which the two products would rejoin if every collision of hard spheres 5 Å across did so, and at most kT/h. A barrier to rejoining, a change of spin or the need to line up makes the real rate lower, perhaps by powers of ten. It's the forward rate alone, in the high-pressure limit, so a small molecule at a reactor's pressure can be far slower, and a surface far faster. The rates aren't checked against measurements, and an error of 10 kJ/mol changes one 8-fold at 300 °C. The methods share their entropies, whose error can be tenfold too, and isn't in the spread.", "200 °C": {"log10_of_the_rate_per_s": {"ωB97M-V": -4.9, "PBE0-D3(BJ)": -4.8, "r²SCAN-D4": -2.9, "ωB97M(2)": -6.1, "CCSD(T)": -5.7}, "spread_across_methods_in_powers_of_ten": 3.1, "in_ωB97M-V": {"set_by": "the products' parting", "ΔH_kJ_per_mol": 211, "log10_of_the_prefactor_of_exp(−ΔH/RT)_per_s": 18.4}}, "300 °C": {"log10_of_the_rate_per_s": {"ωB97M-V": -0.8, "PBE0-D3(BJ)": -0.7, "r²SCAN-D4": 0.8, "ωB97M(2)": -1.8, "CCSD(T)": -1.5}, "spread_across_methods_in_powers_of_ten": 2.6, "in_ωB97M-V": {"set_by": "the products' parting", "ΔH_kJ_per_mol": 211, "log10_of_the_prefactor_of_exp(−ΔH/RT)_per_s": 18.4}}, "400 °C": {"log10_of_the_rate_per_s": {"ωB97M-V": 2.0, "PBE0-D3(BJ)": 2.1, "r²SCAN-D4": 3.4, "ωB97M(2)": 1.2, "CCSD(T)": 1.4}, "spread_across_methods_in_powers_of_ten": 2.2, "in_ωB97M-V": {"set_by": "the products' parting", "ΔH_kJ_per_mol": 210, "log10_of_the_prefactor_of_exp(−ΔH/RT)_per_s": 18.3}}}, "species": [{"species": "TeEtCl", "name": "chloro(ethyl)tellurium", "formula": "C2H5ClTe", "spin": "singlet", "starts_relaxed": {"by the learned potential": 24, "by DFT, until clearly higher": 2}, "in_PBE0-D3(BJ)": {"bonds_to_the_centre": [{"ligand": "Et", "count": 1, "distances_Å": {"Te–C": 2.14}, "bond_order": 0.97, "relaxed_force_constant_N_per_m": 203, "ligand's_intrinsic_charge_e": -0.09}, {"ligand": "Cl", "count": 1, "distances_Å": {"Te–Cl": 2.34}, "bond_order": 0.88, "relaxed_force_constant_N_per_m": 229, "ligand's_intrinsic_charge_e": -0.34}], "angles_degrees": {"C–Te–Cl": [95]}, "centre's_charge_e": {"intrinsic": 0.43, "Bader": 0.63}, "dipole_moment_D": 2.55, "highest_filled_level_eV": -6.16, "orbital_gap_eV": 3.99, "zero_point_energy_kJ_per_mol": 174.4, "entropy_at_298_K_J_per_mol_K": 346, "strongest_harmonic_infrared_bands_[cm⁻¹,km/mol]": [[375, 26], [1228, 30], [3045, 27], [3116, 10], [3147, 10]], "atoms_Å": "Te 0.000 0.000 0.000; C -1.248 2.696 0.818; C -0.205 2.127 -0.117; H -2.239 2.298 0.601; H -1.011 2.462 1.857; H -1.287 3.785 0.723; H 0.788 2.538 0.061; H -0.452 2.295 -1.169; Cl 0.735 -0.008 2.221"}}, {"species": "TeCl", "name": "tellurium monochloride", "formula": "ClTe", "spin": "doublet", "⟨S²⟩_in_ωB97M-V": 0.753, "starts_relaxed": {"by the learned potential": 8, "by DFT, until clearly higher": 1}, "in_PBE0-D3(BJ)": {"bonds_to_the_centre": [{"ligand": "Cl", "count": 1, "distances_Å": {"Te–Cl": 2.31}, "bond_order": 1.04, "relaxed_force_constant_N_per_m": 254, "ligand's_intrinsic_charge_e": -0.27}], "centre's_charge_e": {"intrinsic": 0.27, "Bader": 0.44}, "centre's_intrinsic_spin_population": 0.92, "dipole_moment_D": 1.35, "highest_filled_level_eV": -6.43, "orbital_gap_eV": 2.1, "zero_point_energy_kJ_per_mol": 2.4, "entropy_at_298_K_J_per_mol_K": 253, "strongest_harmonic_infrared_bands_[cm⁻¹,km/mol]": [[394, 27]], "atoms_Å": "Te 0.000 0.000 0.000; Cl -0.025 -2.109 0.943"}}, {"species": "Et", "name": "ethyl radical", "formula": "C2H5", "smiles": "[CH2]C", "spin": "doublet", "⟨S²⟩_in_ωB97M-V": 0.753}], "run_times": ["search over shapes, conformers and spins, with the learned potential OrbMol-v2, 3 runs (2 to 9 atoms): 8 to 31 s each on 4 vCPUs (AMD EPYC, Intel Xeon).", "PBE0-D3(BJ) relaxations and vibrations, in the DFT code, 3 runs (2 to 9 atoms): 20 to 162 s each on 4 vCPUs (AMD EPYC).", "single points in four functionals, with PBE0's charges and bond orders, in the DFT code, 3 runs (2 to 9 atoms): 19 to 155 s each on 4 vCPUs (AMD EPYC).", "PBE0 single points without and with spin–orbit coupling, in the DFT code, 3 runs (2 to 9 atoms): 6 to 13 s each on 4 vCPUs (AMD EPYC).", "CCSD(T) in a triple-zeta basis, and MP2 in a quadruple-zeta one, in the DFT code (9 atoms): 38 s on 8 vCPUs (AMD EPYC).", "CCSD(T) in a triple-zeta basis, and MP2 in a quadruple-zeta one, in the DFT code, 2 runs (2 to 7 atoms): 9 to 16 s each on 4 vCPUs (AMD EPYC).", "PBE0-D3(BJ) single points of the two unrelaxed fragments, in the DFT code (2 atoms): 13 s on 4 vCPUs (Intel Xeon)."]}